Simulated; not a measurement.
{"material": "amorphous Hf₀.₆Ga₀.₄O₁.₁N₀.₄₇ on 4H-SiC", "family": "amorphous insulators on GaN and silicon carbide", "design": {"channel": "4H-SiC", "host": "Hf", "guest": "Ga", "share": 0.4, "nitrogen": 0.3}, "what": "one cell of amorphous Hf₀.₆Ga₀.₄O₁.₁N₀.₄₇", "formula": "Ga17Hf26N21O46", "method": "Quenched from the melt with the learned potential PET-MAD, which also gave the vibrations, and relaxed with its cell in r²SCAN (our DFT code). The gap with vibrations is from one snapshot, so its difference from the gap at rest is noisy. A gap is at Γ. It passes over one filled level for every 20 anions, and up to as many empty ones that are spread over fewer than ten atoms. The optical permittivity is from r²SCAN in VASP.", "check_against_measurements": {"summary": "Barriers for holes were compared with 18 photoemission values from three groups, mostly of simple oxides on GaN. A change of insulator within one group's values was 0.63 eV off, against 1.03 eV for predicting no change, but among the metal oxides alone it was hardly better than predicting no change. Barriers for electrons failed the same check (1.6 eV off, no better than no change), and oxynitrides, the interface's own dipole and the other properties are unchecked.", "properties": {"barrier for holes": {"bar": "missed, with an error in a change of 0.63 eV, where 0.5 was allowed and predicting no change gives 1.03", "least_change_taken_as_resolved": "0.65 eV"}}, "failed": {"barrier for electrons": "an error in a change of 1.63 eV, against a bar of 0.50 and 1.60 for predicting no change"}}, "known_limit": "Against 12 measured cases on GaN and SiC, ten of this method's conduction edges were within about 0.8 eV, as often high as low. MgO's was about 3 eV too low, and that of an oxide of Al and Ti 1.5 eV too high. So a change in the barrier for electrons between insulators was no better than predicting none.", "caveats": ["By our own rule, a cell is partly crystallised if its cations' strongest Bragg peak is over half a perfect crystal's. Glassy ones have 0.15 to 0.4 of it, and some lie between.", "The hybrid's gaps of these glasses can miss those of real films by about 2 eV either way. Silica's is 9.9 eV against a measured 8.9 (Afanas'ev and Stesmans, 2000), and MgO's barriers on GaN are 2.3 eV for holes and 0.1 for electrons, against a measured 1.2 and 2.8 (Supardan and colleagues, 2019)."], "quench_ps": 14.1, "partly_crystallised": false, "density_g_cm3": 7.929, "optical_permittivity_zz": 4.46, "gap_ev": {"r2scan": 2.991, "hse06": 3.856, "dielectric_dependent_pbe0": 4.374, "dielectric_dependent_pbe0_with_vibrations": 4.476}, "cations": {"Ga": {"anions_around": 4.059, "median_bond_angstrom": 1.909}, "Hf": {"anions_around": 6.077, "median_bond_angstrom": 2.122}}, "largest_force_left_ev_angstrom": 0.023, "structure_from_learned_potential": {"lattice_angstrom": [[11.272, 0.0, 0.0], [0.0, 11.272, 0.0], [0.0, 0.0, 11.272]], "sites_fractional": [["Hf", 0.1191, 0.8522, 0.4319], ["O", 0.9867, 0.2588, 0.96], ["O", 0.1022, 0.5783, 0.9188], ["Hf", 0.5788, 0.2696, 0.0016], ["Ga", 0.9055, 0.4101, 0.2197], ["Hf", 0.341, 0.6222, 0.5702], ["O", 0.987, 0.4611, 0.0846], ["Hf", 0.127, 0.3094, 0.3635], ["Ga", 0.7721, 0.7688, 0.8167], ["O", 0.296, 0.2635, 0.4108], ["Ga", 0.032, 0.4189, 0.9155], ["O", 0.5182, 0.0033, 0.3869], ["Hf", 0.6459, 0.5171, 0.5664], ["Ga", 0.0413, 0.8835, 0.7576], ["Ga", 0.3535, 0.1802, 0.8381], ["Ga", 0.4191, 0.0365, 0.0732], ["O", 0.1356, 0.2502, 0.1911], ["Hf", 0.0199, 0.1285, 0.5535], ["Ga", 0.5117, 0.9633, 0.8565], ["O", 0.3114, 0.4562, 0.9875], ["O", 0.1053, 0.9576, 0.6028], ["O", 0.8585, 0.6551, 0.2054], ["N", 0.6876, 0.8866, 0.4882], ["Hf", 0.9327, 0.6206, 0.0181], ["O", 0.9124, 0.0024, 0.4794], ["O", 0.5073, 0.2528, 0.3354], ["Ga", 0.4062, 0.4685, 0.8529], ["N", 0.2654, 0.783, 0.5323], ["O", 0.5283, 0.9356, 0.1455], ["N", 0.0562, 0.9733, 0.909], ["O", 0.0403, 0.7569, 0.0773], ["O", 0.8613, 0.7815, 0.9522], ["N", 0.0106, 0.4648, 0.3482], ["Hf", 0.3934, 0.544, 0.1263], ["Hf", 0.2844, 0.2972, 0.1063], ["Hf", 0.9255, 0.6334, 0.3664], ["O", 0.9631, 0.1208, 0.7338], ["O", 0.5365, 0.6439, 0.0725], ["N", 0.6692, 0.3824, 0.6971], ["O", 0.2586, 0.5029, 0.4581], ["Ga", 0.8296, 0.0278, 0.7812], ["O", 0.5105, 0.5173, 0.2692], ["O", 0.7089, 0.0759, 0.6815], ["N", 0.526, 0.6772, 0.5642], ["Hf", 0.8447, 0.1897, 0.0468], ["Hf", 0.729, 0.2448, 0.5962], ["O", 0.7309, 0.1056, 0.3561], ["O", 0.1922, 0.5544, 0.6726], ["Hf", 0.2109, 0.3815, 0.6609], ["N", 0.1925, 0.8107, 0.7943], ["Ga", 0.4994, 0.328, 0.6459], ["N", 0.3326, 0.1245, 0.1818], ["O", 0.8882, 0.2388, 0.5378], ["Ga", 0.4774, 0.7764, 0.169], ["N", 0.74, 0.4311, 0.2238], ["O", 0.2383, 0.2056, 0.9581], ["Hf", 0.0894, 0.1472, 0.8618], ["N", 0.3704, 0.3262, 0.7523], ["O", 0.8231, 0.041, 0.9459], ["N", 0.0612, 0.1432, 0.372], ["O", 0.3755, 0.9245, 0.9551], ["N", 0.6922, 0.6315, 0.7501], ["N", 0.8734, 0.8709, 0.7199], ["Ga", 0.6246, 0.738, 0.4433], ["N", 0.3255, 0.7067, 0.1619], ["N", 0.4687, 0.4541, 0.5404], ["O", 0.7483, 0.305, 0.943], ["O", 0.7522, 0.5752, 0.0139], ["O", 0.4609, 0.3347, 0.1123], ["Hf", 0.4136, 0.4043, 0.3709], ["Hf", 0.6535, 0.9401, 0.2856], ["Hf", 0.1515, 0.0619, 0.2157], ["Hf", 0.2891, 0.9241, 0.6472], ["N", 0.4711, 0.907, 0.7024], ["O", 0.6923, 0.3619, 0.462], ["Ga", 0.1737, 0.7683, 0.1766], ["Hf", 0.5579, 0.0065, 0.5692], ["O", 0.241, 0.9786, 0.3545], ["Ga", 0.8406, 0.872, 0.5507], ["O", 0.3688, 0.047, 0.5448], ["Ga", 0.2099, 0.6456, 0.815], ["O", 0.2424, 0.0827, 0.7635], ["N", 0.6115, 0.7566, 0.2778], ["O", 0.9008, 0.5015, 0.8596], ["Ga", 0.2116, 0.901, 0.9387], ["Hf", 0.9428, 0.9107, 0.0566], ["O", 0.0291, 0.9249, 0.2781], ["Hf", 0.6777, 0.5941, 0.1805], ["O", 0.7544, 0.6158, 0.4523], ["N", 0.3856, 0.6208, 0.7794], ["O", 0.1193, 0.2847, 0.5515], ["O", 0.5522, 0.1886, 0.5747], ["O", 0.9564, 0.7676, 0.4869], ["O", 0.8077, 0.9468, 0.1906], ["O", 0.6699, 0.1836, 0.1267], ["Hf", 0.9035, 0.0665, 0.3067], ["O", 0.1923, 0.9211, 0.1048], ["O", 0.8729, 0.2396, 0.2273], ["O", 0.6262, 0.8435, 0.8624], ["Hf", 0.7249, 0.479, 0.8568], ["Hf", 0.5324, 0.7266, 0.7416], ["Ga", 0.1714, 0.5492, 0.3186], ["N", 0.108, 0.7009, 0.3196], ["N", 0.4932, 0.1223, 0.9215], ["O", 0.5537, 0.4318, 0.9145], ["Hf", 0.6818, 0.2755, 0.2965], ["O", 0.9847, 0.0779, 0.1221], ["N", 0.2725, 0.442, 0.2362], ["O", 0.1148, 0.3368, 0.7942], ["Hf", 0.3769, 0.1074, 0.3693]]}, "structure_after_r2scan": {"lattice_angstrom": [[11.322, -0.022, 0.117], [-0.022, 11.258, -0.075], [0.117, -0.075, 11.267]], "sites_fractional": [["Hf", 0.12, 0.8527, 0.4308], ["O", 0.985, 0.2587, 0.9609], ["O", 0.1012, 0.5779, 0.9182], ["Hf", 0.5799, 0.2683, 0.0002], ["Ga", 0.9076, 0.4087, 0.2192], ["Hf", 0.3408, 0.6236, 0.5696], ["O", 0.9887, 0.4627, 0.0839], ["Hf", 0.126, 0.312, 0.3665], ["Ga", 0.7716, 0.7694, 0.8173], ["O", 0.2951, 0.2641, 0.4081], ["Ga", 0.0323, 0.4178, 0.9153], ["O", 0.5178, 0.0046, 0.385], ["Hf", 0.645, 0.5168, 0.5654], ["Ga", 0.0399, 0.8818, 0.7575], ["Ga", 0.3523, 0.1804, 0.8398], ["Ga", 0.4184, 0.034, 0.0729], ["O", 0.1358, 0.2506, 0.1939], ["Hf", 0.0205, 0.1307, 0.5583], ["Ga", 0.5107, 0.9644, 0.8538], ["O", 0.3124, 0.4531, 0.989], ["O", 0.1054, 0.9561, 0.6016], ["O", 0.858, 0.655, 0.2056], ["N", 0.6878, 0.8879, 0.4859], ["Hf", 0.9325, 0.6204, 0.0171], ["O", 0.9078, 0.01, 0.4855], ["O", 0.5068, 0.2528, 0.3347], ["Ga", 0.4081, 0.4671, 0.8535], ["N", 0.2669, 0.7825, 0.5292], ["O", 0.5284, 0.9346, 0.1435], ["N", 0.0566, 0.971, 0.9092], ["O", 0.0391, 0.7563, 0.0773], ["O", 0.8629, 0.7807, 0.9509], ["N", 0.0108, 0.4663, 0.3464], ["Hf", 0.3969, 0.5417, 0.1248], ["Hf", 0.2852, 0.2957, 0.1087], ["Hf", 0.9257, 0.6348, 0.3644], ["O", 0.9651, 0.1178, 0.7383], ["O", 0.5396, 0.6429, 0.0726], ["N", 0.6662, 0.3822, 0.6947], ["O", 0.2597, 0.5073, 0.4561], ["Ga", 0.8272, 0.0287, 0.7807], ["O", 0.5127, 0.5162, 0.2688], ["O", 0.7072, 0.0773, 0.6829], ["N", 0.5269, 0.6763, 0.5655], ["Hf", 0.8431, 0.1885, 0.0476], ["Hf", 0.7287, 0.2441, 0.5918], ["O", 0.7296, 0.1107, 0.3626], ["O", 0.196, 0.552, 0.6748], ["Hf", 0.2162, 0.3797, 0.662], ["N", 0.1917, 0.8091, 0.792], ["Ga", 0.4997, 0.3273, 0.6448], ["N", 0.3319, 0.1235, 0.1825], ["O", 0.8931, 0.2468, 0.5529], ["Ga", 0.4785, 0.7749, 0.1676], ["N", 0.7426, 0.4301, 0.221], ["O", 0.2361, 0.2039, 0.961], ["Hf", 0.0893, 0.1452, 0.8648], ["N", 0.3717, 0.3248, 0.7542], ["O", 0.8234, 0.0405, 0.9465], ["N", 0.0572, 0.1471, 0.3741], ["O", 0.3742, 0.9232, 0.9533], ["N", 0.6917, 0.631, 0.7506], ["N", 0.8726, 0.8721, 0.7197], ["Ga", 0.6248, 0.7383, 0.4424], ["N", 0.3265, 0.7059, 0.1582], ["N", 0.4663, 0.4519, 0.5408], ["O", 0.7487, 0.3028, 0.942], ["O", 0.753, 0.5741, 0.0134], ["O", 0.4615, 0.3349, 0.112], ["Hf", 0.4135, 0.4044, 0.37], ["Hf", 0.6516, 0.9412, 0.2824], ["Hf", 0.1499, 0.0627, 0.2173], ["Hf", 0.2884, 0.9234, 0.6463], ["N", 0.47, 0.9057, 0.7001], ["O", 0.6938, 0.362, 0.4603], ["Ga", 0.1745, 0.7671, 0.1724], ["Hf", 0.5573, 0.0069, 0.5671], ["O", 0.2382, 0.9809, 0.3557], ["Ga", 0.8389, 0.875, 0.551], ["O", 0.3683, 0.0458, 0.5446], ["Ga", 0.2118, 0.6452, 0.8169], ["O", 0.2417, 0.0831, 0.7636], ["N", 0.6108, 0.7579, 0.2771], ["O", 0.9018, 0.4974, 0.8578], ["Ga", 0.2109, 0.9002, 0.9366], ["Hf", 0.9449, 0.9103, 0.0567], ["O", 0.0275, 0.9269, 0.2817], ["Hf", 0.6785, 0.593, 0.1811], ["O", 0.7535, 0.6158, 0.4495], ["N", 0.3865, 0.6197, 0.7823], ["O", 0.1231, 0.2844, 0.5537], ["O", 0.5509, 0.1871, 0.572], ["O", 0.9541, 0.7712, 0.4835], ["O", 0.8084, 0.95, 0.1925], ["O", 0.6674, 0.1827, 0.126], ["Hf", 0.9022, 0.0679, 0.3112], ["O", 0.1888, 0.9207, 0.1033], ["O", 0.8701, 0.2389, 0.2282], ["O", 0.6261, 0.8464, 0.8595], ["Hf", 0.7267, 0.4773, 0.8555], ["Hf", 0.5322, 0.7257, 0.7423], ["Ga", 0.1724, 0.5509, 0.3171], ["N", 0.1091, 0.7017, 0.317], ["N", 0.4902, 0.1228, 0.9228], ["O", 0.5547, 0.4306, 0.9152], ["Hf", 0.6809, 0.2758, 0.2953], ["O", 0.9858, 0.0782, 0.1228], ["N", 0.2745, 0.4426, 0.2366], ["O", 0.1187, 0.3356, 0.795], ["Hf", 0.3766, 0.1076, 0.3702]]}, "run_times": ["r²SCAN and HSE06 on the channel's crystal in our DFT code (8 atoms): 8 s on 16 vCPUs (Intel Xeon).", "melt, quench and vibrations of the glass with PET-MAD, 6 runs (110 atoms): 937 to 1,235 s each on 4 vCPUs (Intel Xeon).", "r²SCAN relaxation of the glass in our DFT code, 6 runs (110 atoms): 159 to 661 s each on 16 vCPUs (AMD EPYC, Intel Xeon).", "levels of the glass in our DFT code, once with HSE06 and twice with dielectric-dependent PBE0, 6 runs (110 atoms): 504 to 989 s each on 16 vCPUs (AMD EPYC, Intel Xeon).", "melt and quench of the insulator on the channel with PET-MAD, 10 runs (281 atoms): 1,004 to 1,650 s each on 16 vCPUs (AMD EPYC).", "r²SCAN relaxation of the stack in our DFT code, 10 runs (377 atoms): 273 to 536 s each on 16 vCPUs (AMD EPYC, Intel Xeon)."]}